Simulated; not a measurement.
{"formula": "USe2Br", "space_group": "Cmcm", "property": "magnetic ground state among collinear orders", "method": {"name": "r²SCAN+rVV10", "program": "dft", "known_error": "On compounds of Ce, Yb and the actinides in our tests, it told rightly whether a magnet has a net moment or is an antiferromagnet in 29 of 41, and gave moments to 30 of 43 that have no magnetic order. Its competing phases and elements may have used any of our builds. Put on one zero, their energies agreed within 0.13 meV per atom in nine of ten, but about one magnetic run in fifty ended in another state."}, "notes": ["The moments are spins alone, and a site's is that within a sphere whose radius is about 0.4 of its atom's shortest bond.", "The values with spin–orbit coupling rest on a further run, with no atom moved and the spins started along c. All the others leave it out. A small change in an actinide's spin doesn't show that the coupling matters little.", "A partly filled 5f shell has several states in r²SCAN, and a calculation can end in one that is up to 0.1 eV per atom above the lowest, with another gap and another ranking of the magnetic orders.", "The moments on uranium are the spins alone, without the orbital moment, which opposes the spin and is usually as large or larger. The real moments on uranium, and their order, may be quite different, or they may vanish.", "r²SCAN puts the filled 5f levels of uranium too high and the empty ones too low, which can close a gap.", "r²SCAN+rVV10 can give a metal moments that are too large, or that the real one lacks, and can choose the wrong order."], "caution": "Some of these results are doubtful; see the notes after them.", "values": {"magnetic_order": "antiferromagnetic", "kind_of_order_is_decided_in_this_method": false, "net_moment_μB_per_formula_unit": 0.0, "site_moments_μB": {"U": [1.53, -1.53], "Se": [0.18, -0.18], "Br": [0.05, -0.05]}, "with_spin_orbit": {"sizes_of_spin_moments_μB": {"U": 1.35, "Se": 0.15}}, "without_it_on_the_same_k_points": {"sizes_of_spin_moments_μB": {"U": 1.52, "Se": 0.18}}, "list_of_orders": [{"order": "the ground state's order (spins opposed in none of the U–U pairs at 3.88 Å, none at 4.71 Å and all at 6.70 Å)", "energy_meV_per_magnetic_atom": -1.7}, {"order": "spins opposed in none of the U–U pairs at 3.88 Å, none at 4.71 Å and half at 6.70 Å", "energy_meV_per_magnetic_atom": -0.9}, {"order": "parallel spins", "energy_meV_per_magnetic_atom": 0}, {"order": "spins opposed in none of the U–U pairs at 3.88 Å, half at 4.71 Å and all at 6.70 Å", "energy_meV_per_magnetic_atom": 6.5}, {"order": "spins opposed in all of the U–U pairs at 3.88 Å, half at 4.71 Å and half at 6.70 Å", "energy_meV_per_magnetic_atom": 117}]}, "structure": {"cell": {"a": 3.878, "b": 12.795, "c": 8.596}, "sites": [["U", "4c", 0, 0.2449, 0.25], ["Se", "8f", 0, 0.1502, 0.5682], ["Br", "4c", 0, 0.5797, 0.25]], "relaxed_in": "r²SCAN+rVV10", "starting_structure": "a calculated one from the Alexandria database"}, "ground_state": {"method": "r²SCAN+rVV10", "program": "dft", "energy_above_hull_meV_per_atom": 113}, "notes_on_the_results": {"notes": ["By their coarse meshes of k-points, the list's energies can be several meV off.", "The magnetic order is undecided, since the lowest states are too close to rank with confidence. One of them has a net moment of 1.1 μB per formula unit, and the values are for another. Spins are parallel out to 4.72 Å, and opposed in all of the U–U pairs at 6.68 Å and in none at 7.23 Å. The spins form alternating (010) layers, 6.4 Å apart.", "This is the lowest state found from 17 collinear starts. The list's distances and energies, per U, are from rougher runs with fewer k-points, on the structure relaxed from parallel spins. With the two compared states relaxed and with the full k-points, this state lies 1.7 meV per U below parallel spins. The list leaves out further states, from +6.6 up."]}}